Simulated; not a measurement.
{"formula": "Nb3Ir", "space_group": "Pm-3n", "property": "relaxed structure and ground state", "method": {"name": "LAK", "program": "VASP 6.6.1", "in_general": "The crystal is relaxed with density functional theory in VASP, a plane-wave PAW code, using LAK, a meta-GGA functional, with spin. DFT starts from a learned potential's guess (PET-MAD or PET-OMat) where that lies near the starting structure, and from the starting structure too where the guess goes far. A few collinear magnetic orders are tried wherever a moment survives, and the relaxation keeps the starting symmetry unless such an order lowers it. All this is at 0 K, for perfectly ordered crystals, without zero-point energy, spin–orbit coupling, a Hubbard U or long-range dispersion forces. VASP gives the energies, forces and stresses, and our own optimiser moves the atoms and the cell, with the stress corrected for the finite cutoff."}, "structure": {"cell": {"a": 5.207}, "sites": [["Nb", "6c", 0.25, 0, 0.5], ["Ir", "2a", 0, 0, 0]], "relaxed_in": "LAK", "starting_structure": "a measured one from the Crystallography Open Database", "before_relaxation": {"space_group": "Pm-3n", "cell": {"a": 5.131}, "sites": [["Nb", "6c", 0.25, 0, 0.5], ["Ir", "2a", 0, 0, 0]]}}, "values": {"volume_Å3_per_atom": 17.64, "density_g_per_cm3": 11.08, "formation_energy_eV_per_atom": -0.549, "band_gap_eV": 0.0, "magnetic_order": "none"}, "measured": ["Measured at an unlisted temperature: a = 5.131 Å (Geller et al., Journal of the American Chemical Society 77, 1502, 1955; COD 4124664). The relaxed volume is 4.5% larger."], "notes_on_the_results": {"notes": ["Relaxed Nb₃Ir: space group Pm-3n, 8 atoms in the primitive cell, 17.64 Å³ per atom, 11.08 g/cm³", "Neighbours: Nb has 10 Nb (2 at 2.60 and 8 at 3.19 Å) and 4 Ir at 2.91 Å. Ir has 12 Nb at 2.91 Å [icosahedron].", "Formation energy: −0.549 eV per atom, from bcc Nb (space group Im-3m) and fcc Ir (space group Fm-3m).", "Magnetism: no moments. No lower state came from starting with parallel spins.", "Band gap (LAK): none, so it is a metal. The density of states at the Fermi level, averaged over about 0.1 eV, is 0.41 per eV per atom."]}, "run_times": {"this_calculation": ["VASP, LAK single point, 4 runs (8 atoms): from 2.0 min (256 k-points, spin-polarised, light settings) to 3.0 min (500 k-points) on 4 vCPUs, summing to 9.8 min.", "The learned potential PET-OMat, finite-difference Hessian to precondition DFT's relaxation (8 atoms): 7 s on 4 vCPUs (Intel Xeon).", "VASP, LAK relaxation (8 atoms, 128 k-points, 3 steps): 5.8 min on 4 vCPUs (AMD EPYC).", "VASP, LAK single point with band energies (8 atoms, 500 k-points, bands at 48 k-points): 8.6 min on 4 vCPUs (AMD EPYC).", "Together these used 97 vCPU-minutes."]}}